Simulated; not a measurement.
{"material": "VPt on O-terminated diamond(110)", "family": "contacts to diamond", "design": {"semiconductor": "diamond", "face": "(110)", "contact": "VPt", "termination": "O"}, "name": "VPt on O-terminated diamond(110)", "semiconductor": "diamond", "semiconductor_face": "(110)", "contact": "VPt", "contact_structure": "relaxed from COD 1538690", "contact_space_group": "P4/mmm", "spin": "none, so any magnetic order is left out", "terminating_element": "O", "segregated_element": null, "method": "Periodic cells of alternating semiconductor and contact, each with two interfaces and its own orientation of the contact, which takes the strain. The learned potential PET-MAD chose each cell's endings and arrangement. Our DFT code then relaxed all but the semiconductor's middle in r²SCAN (PAW, 480 eV). A barrier joins r²SCAN's Fermi level to the bulk's HSE06 band edges through the electrostatic potential in that middle, with spin–orbit coupling in the valence edge. It and the interface energy are means of the cell's two interfaces. The interface energy is against the bulk semiconductor and the strained contact, whose strain energy is the learned potential's, at the chemical potentials given, which are in the middle of any range that is left free, and against the pure element for any added atoms. That with no reservoir has each cell at the potentials that favour it least, of those that the two crystals allow. A relaxation has settled once its forces are under 0.12 eV/Å and the next step promises under 0.03 eV, or once they are under 0.35 eV/Å and two steps have gained under 0.03 eV.", "check_against_measurements": {"summary": "This method failed its comparison with measurements on such contacts. Against published hole barriers of 38 contacts on bare or terminated diamond, it was 0.62 eV off (root mean square), and 0.31 eV too high on average. The difference between two contacts or terminations was 0.66 eV off, which ties with the 0.67 eV of predicting none. Compounds and interface energies are unchecked. That comparison came before terminated faces were made to keep their order, and a rerun of most of those cases was no better. The calculated gap is 5.30 eV, against a measured 5.47 (as quoted by Baumann and Nemanich, Journal of Applied Physics 83, 2072, 1998). So these values are this method's, and aren't known to be a real contact's.", "properties": {}}, "notes": ["with one cell, the barrier is that of the arrangement found, and another search could give a different one", "the interface energy includes the added atoms' binding, against their own gas or crystal, so it can be negative", "every interface is clean and at 0 K; the search lets the outer 3 to 4 Å of each crystal mix, which for a reactive metal can take up most or all of the contact, as that may be only 11 Å thick", "the search is short and can miss the lowest arrangement, and the barriers have no image lowering or band bending", "the k-mesh is shifted to leave out the zone's centre, so states at a band's very edge aren't sampled; a negative barrier means that the Fermi level lies in the band, and its size is rough", "VASP supplied the band edges' small steps from the k-mesh to the true extrema, and the spin–orbit shift", "each face has one terminating atom for each of its outer atoms, and the search favoured arrangements that keep that layer on it under the contact"], "electron_barrier_eV": 2.65, "hole_barrier_eV": 2.65, "hse06_band_gap_eV": 5.3, "interface_energy_J_per_m2": -3.4, "interface_energy_with_no_reservoir_J_per_m2": -2.67, "values_are": "means over the cells", "cells_without_a_result": 0, "barrier_standard_error_eV": 0.52, "barrier_standard_error_is": "from the 0.52 eV by which such a contact's cells usually scatter", "chemical_potentials_against_the_elements_eV": {"C": 0.0, "V": -0.62, "Pt": -0.62}, "cells": [{"contact_face": "(001)", "contact_strains_percent": [-0.5, -6.2], "area_angstrom2": 53.8, "formula": "C168O24Pt24V32", "electron_barrier_eV": 2.65, "hole_barrier_eV": 2.65, "interface_energy_J_per_m2": -3.4, "rough_electron_barriers_at_the_semiconductors_upper_and_lower_faces_from_the_field_in_its_middle_eV": [2.56, 2.73], "k_mesh": [6, 4, 1], "largest_force_eV_per_angstrom": 0.236, "relaxation_settled": true, "thickest_mixed_layer_angstrom": 0.0, "contact_atoms": 56, "contact_atoms_over_3.6_angstrom_from_the_semiconductors": 40, "structure_from_the_learned_potential": {"lattice_angstrom": [[5.035, 0.0, 0.0], [0.0, 10.682, 0.0], [1.438, -4.092, 33.718]], "species": ["Pt", "Pt", "Pt", "Pt", "Pt", "Pt", "Pt", "Pt", "V", "V", "V", "V", "V", "V", "V", "V", "O", "O", "O", "O", "O", "O", "O", "O", "O", "O", "O", "O", "C", "C", "C", "C", "C", "C", "C", "C", "C", "C", "C", "C", "C", "C", "C", "C", "C", "C", "C", "C", "C", "C", "C", "C", "C", "C", "C", "C", "C", "C", "C", "C", "C", "C", "C", "C", "C", "C", "C", "C", "C", "C", "C", "C", "C", "C", "C", "C", "C", "C", "C", "C", "C", "C", "C", "C", "C", "C", "C", "C", "C", "C", "C", "C", "C", "C", "C", "C", "C", "C", "C", "C", "C", "C", "C", "C", "C", "C", "C", "C", "C", "C", "C", "C", "C", "C", "C", "C", "C", "C", "C", "C", "C", "C", "C", "C", "C", "C", "C", "C", "C", "C", "C", "C", "C", "C", "C", "C", "C", "C", "C", "C", "C", "C", "C", "C", "C", "C", "C", "C", "C", "C", "C", "C", "C", "C", "C", "C", "C", "C", "C", "C", "C", "C", "C", "C", "C", "C", "C", "C", "C", "C", "C", "C", "C", "C", "C", "C", "C", "C", "C", "C", "C", "C", "C", "C", "C", "C", "C", "C", "C", "C", "C", "C", "C", "C", "C", "C", "O", "O", "O", "O", "O", "O", "O", "O", "O", "O", "O", "O", "V", "V", "V", "V", "V", "V", "V", "V", "Pt", "Pt", "Pt", "Pt", "Pt", "Pt", "Pt", "Pt", "V", "V", "V", "V", "V", "V", "V", "V", "Pt", "Pt", "Pt", "Pt", "Pt", "Pt", "Pt", "Pt", "V", "V", "V", "V", "V", "V", "V", "V"], "cartesian_positions_angstrom": [[3.775, 8.358, -11.667], [1.258, 8.358, -11.667], [1.254, 5.712, -11.653], [3.772, 5.712, -11.654], [1.258, 3.052, -11.607], [3.775, 3.052, -11.606], [1.258, 0.374, -11.377], [3.776, 0.374, -11.378], [5.034, 4.46, -9.614], [2.516, 4.459, -9.614], [2.514, 9.479, -9.596], [5.032, 9.48, -9.595], [2.516, 1.896, -9.55], [5.034, 1.898, -9.552], [1.257, 6.912, -9.295], [3.775, 6.912, -9.298], [3.774, 8.629, -8.432], [1.257, 8.632, -8.429], [1.259, 5.185, -8.339], [3.776, 5.185, -8.341], [3.778, 1.444, -8.243], [1.257, 1.439, -8.245], [2.514, 3.289, -8.126], [0.003, 3.289, -8.126], [2.506, 10.421, -8.035], [-0.014, 10.434, -8.04], [-0.004, 7.012, -7.854], [2.519, 7.014, -7.854], [3.778, 1.846, -6.91], [1.256, 1.844, -6.912], [1.254, 8.929, -6.914], [3.777, 8.926, -6.919], [2.516, 2.701, -6.879], [1.261, 5.396, -6.876], [5.038, 2.703, -6.881], [2.516, 9.758, -6.868], [3.772, 5.398, -6.88], [5.032, 9.77, -6.872], [-0.002, 6.219, -6.776], [2.516, 6.228, -6.774], [3.774, 0.886, -5.691], [1.257, 0.882, -5.693], [3.773, 4.433, -5.678], [1.254, 4.434, -5.678], [-0.003, 3.58, -5.66], [2.513, 0.005, -5.668], [1.255, 7.993, -5.666], [2.512, 3.578, -5.655], [3.779, 7.991, -5.668], [5.036, 0.009, -5.664], [-0.0, 7.121, -5.594], [2.516, 7.132, -5.594], [1.254, 1.777, -4.417], [3.771, 1.778, -4.41], [3.777, 8.915, -4.409], [-0.005, 2.67, -4.411], [2.511, 2.668, -4.406], [1.258, 8.911, -4.408], [5.036, 9.803, -4.406], [3.769, 5.351, -4.398], [2.516, 9.803, -4.405], [1.254, 5.352, -4.398], [-0.006, 6.237, -4.375], [2.513, 6.241, -4.377], [0.0, 7.121, -3.147], [3.777, 4.451, -3.147], [0.0, 0.0, -3.147], [3.777, 8.011, -3.147], [0.0, 3.561, -3.147], [3.777, 0.89, -3.147], [2.518, 7.121, -3.147], [1.259, 4.451, -3.147], [2.518, 0.0, -3.147], [1.259, 8.011, -3.147], [2.518, 3.561, -3.147], [1.259, 0.89, -3.147], [1.259, 8.902, -1.888], [0.0, 6.231, -1.888], [1.259, 1.78, -1.888], [0.0, 9.792, -1.888], [1.259, 5.341, -1.888], [0.0, 2.67, -1.888], [3.777, 8.902, -1.888], [2.518, 6.231, -1.888], [3.777, 1.78, -1.888], [2.518, 9.792, -1.888], [3.777, 5.341, -1.888], [2.518, 2.67, -1.888], [2.518, 0.0, -0.629], [1.259, 8.011, -0.629], [2.518, 3.561, -0.629], [1.259, 0.89, -0.629], [2.518, 7.121, -0.629], [1.259, 4.451, -0.629], [0.0, 0.0, -0.629], [3.777, 8.011, -0.629], [0.0, 3.561, -0.629], [3.777, 0.89, -0.629], [0.0, 7.121, -0.629], [3.777, 4.451, -0.629], [3.777, 1.78, 0.629], [2.518, 9.792, 0.629], [3.777, 5.341, 0.629], [2.518, 2.67, 0.629], [3.777, 8.902, 0.629], [2.518, 6.231, 0.629], [1.259, 1.78, 0.629], [0.0, 9.792, 0.629], [1.259, 5.341, 0.629], [0.0, 2.67, 0.629], [1.259, 8.902, 0.629], [0.0, 6.231, 0.629], [0.0, 3.561, 1.888], [3.777, 0.89, 1.888], [0.0, 7.121, 1.888], [3.777, 4.451, 1.888], [0.0, 0.0, 1.888], [3.777, 8.011, 1.888], [2.518, 3.561, 1.888], [1.259, 0.89, 1.888], [2.518, 7.121, 1.888], [1.259, 4.451, 1.888], [2.518, 0.0, 1.888], [1.259, 8.011, 1.888], [1.259, 5.341, 3.147], [0.0, 2.67, 3.147], [1.259, 8.902, 3.147], [0.0, 6.231, 3.147], [1.259, 1.78, 3.147], [0.0, 9.792, 3.147], [3.777, 5.341, 3.147], [2.518, 2.67, 3.147], [3.777, 8.902, 3.147], [2.518, 6.231, 3.147], [3.777, 1.78, 3.147], [2.518, 9.792, 3.147], [1.258, 4.445, 4.391], [-0.002, 3.554, 4.399], [5.05, 7.12, 4.404], [1.268, 8.018, 4.398], [3.778, 4.451, 4.395], [3.791, 8.01, 4.391], [2.521, 0.004, 4.406], [2.519, 3.558, 4.401], [0.001, 0.011, 4.406], [2.528, 7.126, 4.397], [1.263, 0.893, 4.404], [3.779, 0.895, 4.412], [3.783, 5.332, 5.638], [1.265, 5.327, 5.637], [3.781, 8.907, 5.647], [1.267, 8.913, 5.65], [0.007, 6.226, 5.654], [0.005, 9.802, 5.66], [3.782, 1.786, 5.674], [2.523, 6.228, 5.651], [1.264, 1.776, 5.678], [2.526, 9.807, 5.668], [2.521, 2.663, 5.669], [0.006, 2.666, 5.676], [3.781, 4.444, 6.886], [1.268, 8.023, 6.885], [1.256, 4.441, 6.884], [3.788, 8.024, 6.885], [5.043, 7.132, 6.907], [2.528, 7.134, 6.91], [2.52, 3.554, 6.921], [0.004, 3.551, 6.93], [1.26, 0.889, 6.949], [3.775, 0.898, 6.948], [5.035, 0.013, 6.947], [2.519, 0.013, 6.954], [3.772, 5.348, 8.09], [1.253, 5.345, 8.091], [1.266, 8.908, 8.13], [3.78, 8.913, 8.125], [-0.009, 6.208, 8.166], [2.512, 6.208, 8.169], [5.042, 9.784, 8.216], [2.526, 9.776, 8.212], [1.255, 1.786, 8.218], [3.774, 1.784, 8.233], [-0.001, 2.642, 8.237], [2.512, 2.645, 8.24], [3.775, 4.466, 9.284], [1.259, 4.466, 9.289], [3.771, 7.98, 9.292], [1.257, 7.979, 9.3], [0.001, 3.648, 9.407], [2.517, 3.649, 9.411], [5.031, 7.163, 9.412], [2.512, 7.158, 9.414], [1.262, 0.897, 9.475], [3.783, 0.896, 9.486], [2.523, 0.05, 9.507], [5.038, 0.045, 9.513], [3.768, 5.301, 10.336], [1.254, 5.296, 10.338], [3.767, 8.762, 10.384], [1.253, 8.766, 10.386], [1.279, 1.562, 10.691], [3.788, 1.56, 10.696], [0.018, 3.494, 10.878], [2.532, 3.495, 10.88], [5.019, 6.96, 10.89], [2.509, 6.963, 10.9], [2.537, 10.365, 10.994], [0.013, 10.367, 10.996], [5.023, 5.282, 11.776], [2.505, 5.277, 11.778], [5.016, 8.579, 11.818], [2.499, 8.582, 11.821], [1.292, 2.846, 12.173], [3.806, 2.847, 12.172], [1.29, 0.378, 12.243], [3.807, 0.378, 12.246], [0.277, 6.957, 13.933], [2.791, 6.959, 14.049], [0.172, 4.287, 14.144], [2.69, 4.289, 14.152], [2.69, 9.622, 14.189], [0.173, 9.623, 14.189], [2.637, 1.626, 14.254], [0.12, 1.625, 14.255], [3.937, 0.236, 16.167], [3.978, 8.234, 16.095], [3.98, 5.667, 16.079], [3.937, 3.012, 16.164], [1.419, 0.236, 16.167], [1.457, 8.231, 16.092], [1.458, 5.668, 16.077], [1.419, 3.013, 16.164], [0.17, 1.617, 18.117], [0.179, 9.611, 18.141], [0.192, 6.956, 18.138], [0.179, 4.307, 18.136], [2.688, 1.617, 18.117], [2.696, 9.61, 18.138], [2.709, 6.956, 18.126], [2.697, 4.308, 18.134], [3.951, 0.269, 20.108], [3.956, 8.255, 20.163], [3.957, 5.66, 20.17], [3.95, 2.959, 20.087], [1.433, 0.269, 20.109], [1.439, 8.255, 20.164], [1.44, 5.66, 20.17], [1.432, 2.959, 20.087]]}, "structure_relaxed_in_r2scan": {"lattice_angstrom": [[5.035, 0.0, 0.0], [0.0, 10.682, 0.0], [1.442, -4.108, 33.772]], "species": ["Pt", "Pt", "Pt", "Pt", "Pt", "Pt", "Pt", "Pt", "V", "V", "V", "V", "V", "V", "V", "V", "O", "O", "O", "O", "O", "O", "O", "O", "O", "O", "O", "O", "C", "C", "C", "C", "C", "C", "C", "C", "C", "C", "C", "C", "C", "C", "C", "C", "C", "C", "C", "C", "C", "C", "C", "C", "C", "C", "C", "C", "C", "C", "C", "C", "C", "C", "C", "C", "C", "C", "C", "C", "C", "C", "C", "C", "C", "C", "C", "C", "C", "C", "C", "C", "C", "C", "C", "C", "C", "C", "C", "C", "C", "C", "C", "C", "C", "C", "C", "C", "C", "C", "C", "C", "C", "C", "C", "C", "C", "C", "C", "C", "C", "C", "C", "C", "C", "C", "C", "C", "C", "C", "C", "C", "C", "C", "C", "C", "C", "C", "C", "C", "C", "C", "C", "C", "C", "C", "C", "C", "C", "C", "C", "C", "C", "C", "C", "C", "C", "C", "C", "C", "C", "C", "C", "C", "C", "C", "C", "C", "C", "C", "C", "C", "C", "C", "C", "C", "C", "C", "C", "C", "C", "C", "C", "C", "C", "C", "C", "C", "C", "C", "C", "C", "C", "C", "C", "C", "C", "C", "C", "C", "C", "C", "C", "C", "C", "C", "C", "C", "O", "O", "O", "O", "O", "O", "O", "O", "O", "O", "O", "O", "V", "V", "V", "V", "V", "V", "V", "V", "Pt", "Pt", "Pt", "Pt", "Pt", "Pt", "Pt", "Pt", "V", "V", "V", "V", "V", "V", "V", "V", "Pt", "Pt", "Pt", "Pt", "Pt", "Pt", "Pt", "Pt", "V", "V", "V", "V", "V", "V", "V", "V"], "cartesian_positions_angstrom": [[3.778, 8.384, -11.65], [1.26, 8.392, -11.661], [1.257, 5.751, -11.672], [3.774, 5.744, -11.684], [1.258, 3.08, -11.705], [3.776, 3.077, -11.683], [1.26, 0.411, -11.409], [3.778, 0.407, -11.467], [5.035, 4.425, -9.629], [2.518, 4.426, -9.629], [2.515, 9.586, -9.602], [5.035, 9.585, -9.602], [2.518, 1.996, -9.564], [5.035, 1.994, -9.563], [1.257, 6.968, -9.292], [3.775, 6.967, -9.292], [3.775, 8.68, -8.438], [1.258, 8.68, -8.439], [1.258, 5.224, -8.383], [3.776, 5.224, -8.383], [3.776, 1.482, -8.255], [1.259, 1.483, -8.253], [2.518, 3.344, -8.061], [-0.0, 3.343, -8.062], [2.515, 10.48, -8.009], [-0.001, 10.471, -8.005], [-0.002, 7.038, -7.852], [2.516, 7.038, -7.852], [3.775, 1.845, -6.924], [1.26, 1.845, -6.923], [1.259, 8.934, -6.916], [3.775, 8.933, -6.916], [2.518, 2.705, -6.87], [1.257, 5.396, -6.902], [5.035, 2.703, -6.872], [2.517, 9.78, -6.879], [3.776, 5.395, -6.902], [5.034, 9.777, -6.872], [-0.001, 6.223, -6.792], [2.517, 6.221, -6.793], [3.774, 0.883, -5.701], [1.26, 0.884, -5.699], [3.777, 4.437, -5.688], [1.259, 4.437, -5.688], [0.0, 3.579, -5.655], [2.517, 0.009, -5.658], [1.259, 7.987, -5.683], [2.518, 3.58, -5.654], [3.774, 7.987, -5.682], [5.035, 0.012, -5.656], [-0.001, 7.12, -5.602], [2.517, 7.117, -5.601], [1.257, 1.783, -4.42], [3.776, 1.783, -4.421], [3.775, 8.911, -4.416], [-0.002, 2.675, -4.409], [2.517, 2.673, -4.409], [1.257, 8.91, -4.417], [5.034, 9.797, -4.406], [3.777, 5.346, -4.406], [2.516, 9.798, -4.406], [1.258, 5.346, -4.406], [-0.001, 6.233, -4.378], [2.517, 6.231, -4.376], [0.0, 7.121, -3.147], [3.777, 4.451, -3.147], [0.0, 0.0, -3.147], [3.777, 8.011, -3.147], [0.0, 3.561, -3.147], [3.777, 0.89, -3.147], [2.518, 7.121, -3.147], [1.259, 4.451, -3.147], [2.518, 0.0, -3.147], [1.259, 8.011, -3.147], [2.518, 3.561, -3.147], [1.259, 0.89, -3.147], [1.259, 8.902, -1.888], [0.0, 6.231, -1.888], [1.259, 1.78, -1.888], [0.0, 9.792, -1.888], [1.259, 5.341, -1.888], [0.0, 2.67, -1.888], [3.777, 8.902, -1.888], [2.518, 6.231, -1.888], [3.777, 1.78, -1.888], [2.518, 9.792, -1.888], [3.777, 5.341, -1.888], [2.518, 2.67, -1.888], [2.518, 0.0, -0.629], [1.259, 8.011, -0.629], [2.518, 3.561, -0.629], [1.259, 0.89, -0.629], [2.518, 7.121, -0.629], [1.259, 4.451, -0.629], [0.0, 0.0, -0.629], [3.777, 8.011, -0.629], [0.0, 3.561, -0.629], [3.777, 0.89, -0.629], [0.0, 7.121, -0.629], [3.777, 4.451, -0.629], [3.777, 1.78, 0.629], [2.518, 9.792, 0.629], [3.777, 5.341, 0.629], [2.518, 2.67, 0.629], [3.777, 8.902, 0.629], [2.518, 6.231, 0.629], [1.259, 1.78, 0.629], [0.0, 9.792, 0.629], [1.259, 5.341, 0.629], [0.0, 2.67, 0.629], [1.259, 8.902, 0.629], [0.0, 6.231, 0.629], [0.0, 3.561, 1.888], [3.777, 0.89, 1.888], [0.0, 7.121, 1.888], [3.777, 4.451, 1.888], [0.0, 0.0, 1.888], [3.777, 8.011, 1.888], [2.518, 3.561, 1.888], [1.259, 0.89, 1.888], [2.518, 7.121, 1.888], [1.259, 4.451, 1.888], [2.518, 0.0, 1.888], [1.259, 8.011, 1.888], [1.259, 5.341, 3.147], [0.0, 2.67, 3.147], [1.259, 8.902, 3.147], [0.0, 6.231, 3.147], [1.259, 1.78, 3.147], [0.0, 9.792, 3.147], [3.777, 5.341, 3.147], [2.518, 2.67, 3.147], [3.777, 8.902, 3.147], [2.518, 6.231, 3.147], [3.777, 1.78, 3.147], [2.518, 9.792, 3.147], [1.259, 4.451, 4.4], [0.002, 3.557, 4.408], [5.032, 7.126, 4.402], [1.256, 8.017, 4.401], [3.777, 4.448, 4.396], [3.774, 8.02, 4.401], [2.518, 0.003, 4.413], [2.517, 3.557, 4.409], [-0.002, 0.002, 4.415], [2.515, 7.126, 4.402], [1.258, 0.887, 4.409], [3.776, 0.891, 4.413], [3.775, 5.333, 5.644], [1.258, 5.339, 5.647], [3.775, 8.909, 5.656], [1.259, 8.904, 5.657], [-0.004, 6.229, 5.657], [0.002, 9.794, 5.676], [3.776, 1.776, 5.68], [2.518, 6.23, 5.658], [1.259, 1.772, 5.676], [2.515, 9.797, 5.674], [2.516, 2.66, 5.678], [0.0, 2.661, 5.678], [3.775, 4.44, 6.889], [1.256, 8.018, 6.896], [1.256, 4.439, 6.888], [3.773, 8.017, 6.889], [5.033, 7.127, 6.92], [2.514, 7.127, 6.922], [2.516, 3.553, 6.934], [-0.002, 3.551, 6.935], [1.256, 0.89, 6.949], [3.774, 0.893, 6.952], [5.032, 0.008, 6.959], [2.516, 0.008, 6.958], [3.778, 5.342, 8.093], [1.261, 5.339, 8.098], [1.256, 8.904, 8.136], [3.771, 8.9, 8.13], [0.001, 6.203, 8.177], [2.517, 6.203, 8.18], [5.032, 9.778, 8.229], [2.517, 9.779, 8.228], [1.259, 1.778, 8.216], [3.776, 1.781, 8.22], [-0.0, 2.646, 8.245], [2.516, 2.647, 8.245], [3.776, 4.466, 9.294], [1.258, 4.471, 9.304], [3.767, 7.986, 9.304], [1.251, 7.98, 9.307], [0.002, 3.644, 9.428], [2.52, 3.646, 9.429], [5.023, 7.155, 9.421], [2.511, 7.154, 9.428], [1.267, 0.906, 9.478], [3.782, 0.903, 9.478], [2.523, 0.042, 9.508], [5.043, 0.045, 9.51], [3.761, 5.316, 10.323], [1.245, 5.317, 10.34], [3.761, 8.798, 10.361], [1.244, 8.78, 10.375], [1.276, 1.604, 10.64], [3.786, 1.602, 10.642], [0.016, 3.51, 10.896], [2.537, 3.519, 10.904], [5.014, 6.983, 10.885], [2.511, 6.984, 10.91], [2.533, 10.402, 10.991], [0.018, 10.41, 10.984], [4.995, 5.304, 11.785], [2.522, 5.302, 11.788], [5.002, 8.628, 11.803], [2.51, 8.627, 11.816], [1.293, 2.83, 12.194], [3.818, 2.831, 12.191], [1.293, 0.444, 12.248], [3.814, 0.435, 12.247], [0.41, 6.969, 13.692], [2.888, 6.983, 14.196], [0.176, 4.314, 14.243], [2.694, 4.315, 14.162], [2.69, 9.643, 14.214], [0.172, 9.628, 14.27], [2.623, 1.645, 14.338], [0.103, 1.641, 14.303], [3.936, 0.262, 16.224], [4.001, 8.279, 16.163], [3.999, 5.659, 16.141], [3.937, 3.024, 16.222], [1.422, 0.258, 16.221], [1.467, 8.264, 16.138], [1.467, 5.674, 16.117], [1.421, 3.026, 16.22], [0.167, 1.639, 18.154], [0.183, 9.63, 18.185], [0.202, 6.974, 18.21], [0.185, 4.33, 18.178], [2.684, 1.639, 18.166], [2.699, 9.628, 18.178], [2.718, 6.974, 18.16], [2.701, 4.333, 18.175], [3.955, 0.299, 20.132], [3.966, 8.264, 20.193], [3.961, 5.668, 20.23], [3.952, 2.997, 20.137], [1.438, 0.3, 20.134], [1.456, 8.262, 20.196], [1.45, 5.669, 20.231], [1.434, 2.997, 20.14]]}}], "notes_on_the_results": {"notes": ["the search could add or remove atoms at the chemical potentials given, as if from a reservoir, and the interface energy includes what that gained; had the two crystals been their only source, with pure elements left over, the same cells would give −2.67 J/m², or less if those elements reacted in turn"]}, "run_times": ["structure search with the learned potential PET-MAD, 3 runs (191 to 248 atoms): 1,703 to 1,934 s each on 16 vCPUs (AMD EPYC).", "r²SCAN relaxation in our DFT code (248 atoms): 1,440 s on 16 vCPUs (AMD EPYC).", "r²SCAN single point in our DFT code (248 atoms): 2,610 s on 16 vCPUs (AMD EPYC)."]}